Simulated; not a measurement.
{"material": "amorphous Sb₂₇As₁₇Te₅₀Se₆", "nominal_atomic_percent": {"As": 17.0, "Sb": 27.0, "Se": 6.0, "Te": 50.0}, "how_its_cells_were_made": "A learned potential (a NEP) cooled 6 melts of about 100 atoms (starting temperature 1200 K) at 0.7 K/ps, under 0.3 GPa, and another, PET-MAD, annealed them. VASP, in r²SCAN+rVV10 without spin, then relaxed each glass's atoms and volume at 0 K. The melts were cooled under a load, which was chosen to bring six trial glasses near their measured densities. So fast a quench leaves more disorder than a real glass has, and the composition may really crystallise or unmix.", "cell": "Number 5 of 6. One cell's values scatter about the glass's.", "atoms_in_the_cell": {"As": 17, "Sb": 27, "Se": 6, "Te": 50}, "structure": {"method": "A learned potential's quench, last relaxed in r²SCAN+rVV10 by our DFT code.", "cubic_cell_side_angstrom": 14.934, "positions_angstrom": {"As": [[4.44, 11.76, 11.93], [1.98, 13.86, 9.74], [7.63, 9.72, 12.36], [0.44, 14.11, 7.77], [5.68, 9.94, 10.76], [7.74, 6.97, 4.44], [8.77, 11.76, 11.49], [1.31, 10.92, 9.76], [2.37, 13.55, 6.27], [6.9, 7.57, 8.91], [2.82, 1.0, 5.7], [0.26, 8.64, 10.05], [14.32, 5.84, 13.19], [3.88, 13.41, 8.22], [7.77, 5.64, 7.55], [1.39, 7.28, 13.03], [9.61, 8.63, 3.78]], "Sb": [[3.76, 13.01, 1.91], [0.81, 6.66, 6.0], [7.72, 13.38, 13.44], [6.27, 2.8, 3.64], [12.94, 13.27, 11.76], [9.1, 10.73, 7.53], [14.45, 4.77, 2.09], [10.1, 0.38, 4.51], [11.07, 4.41, 5.34], [7.27, 10.74, 4.21], [14.23, 1.75, 5.03], [6.92, 6.44, 0.72], [2.9, 5.44, 14.28], [12.71, 2.52, 12.28], [8.49, 1.86, 11.19], [9.4, 2.22, 0.47], [2.48, 1.83, 1.7], [10.15, 10.62, 1.73], [5.39, 1.76, 14.09], [11.16, 1.37, 8.26], [4.26, 5.3, 7.41], [10.14, 5.72, 12.78], [14.85, 11.36, 1.93], [6.11, 5.62, 11.58], [11.53, 14.25, 1.2], [10.97, 6.9, 2.01], [3.08, 9.08, 3.46]], "Se": [[6.3, 8.06, 2.79], [3.33, 0.15, 14.72], [7.16, 9.07, 6.91], [8.15, 12.55, 5.9], [0.92, 3.53, 3.89], [7.99, 12.07, 2.08]], "Te": [[10.29, 6.24, 7.45], [2.18, 6.92, 10.54], [9.17, 8.0, 14.81], [0.55, 10.03, 4.38], [2.55, 10.47, 0.9], [2.19, 1.57, 9.47], [12.57, 11.48, 9.53], [13.83, 0.12, 14.73], [8.76, 4.91, 3.02], [13.27, 3.51, 7.04], [12.97, 6.42, 4.21], [3.6, 10.79, 8.48], [4.48, 11.48, 4.49], [4.56, 4.85, 4.66], [13.63, 0.63, 10.21], [5.69, 11.42, 14.24], [14.72, 4.27, 11.14], [12.06, 2.1, 3.16], [1.37, 6.82, 1.69], [0.33, 12.86, 13.42], [7.71, 3.97, 13.63], [3.34, 7.91, 6.56], [10.16, 0.6, 13.19], [4.8, 0.31, 4.09], [5.06, 7.61, 13.83], [4.68, 3.82, 1.47], [10.8, 3.76, 10.53], [12.57, 7.19, 11.69], [12.01, 12.3, 3.34], [9.28, 14.58, 9.53], [8.94, 8.24, 10.4], [14.42, 11.64, 7.41], [7.02, 3.8, 9.33], [11.95, 14.29, 6.34], [4.34, 1.76, 7.74], [1.57, 4.45, 7.59], [13.18, 8.6, 0.72], [11.62, 4.33, 14.74], [2.1, 10.55, 12.33], [14.01, 7.95, 7.83], [6.0, 0.04, 11.77], [11.14, 9.55, 5.64], [6.96, 11.96, 9.58], [1.19, 13.87, 2.84], [12.24, 9.57, 13.22], [7.06, 0.52, 1.14], [3.89, 3.98, 11.83], [10.78, 12.17, 14.33], [8.98, 2.21, 6.33], [0.96, 3.15, 14.62]]}}, "density": {"method": "The volume that VASP's r²SCAN+rVV10 gave after the learned potential's quench.", "known_error": "It was about 4% under the measured density in 32 chalcogenide glasses and films.", "g_per_cm3": 5.69}, "thermal_conductivity": {"method": "Calculated by the harmonic theory of Allen and Feldman, in r²SCAN+rVV10 without spin, by our plane-wave PAW DFT code. That relaxed the cell's atoms again at its volume, to 0.003 eV/Å, and found its force constants by perturbation theory, at 300 eV and Γ. They were interpolated to 4×4×4 wavevectors. The long-ranged forces of the Born charges are left out in this cell, where the filled and empty levels at that k-point, which may be a defect's, lie within 0.5 eV, and the levels there are smeared by 0.05 eV. A mode's diffusivity sums its couplings to the others by the heat flux, and we gave that sum's delta function a Gaussian's standard deviation of 0.3 meV, which is four spacings of the lower half of the modes. The modes have Bose–Einstein statistics, and the structure is frozen at every temperature. Anharmonicity, the long free paths of sound waves, any electrons' heat and a film's interfaces are left out.", "known_error": "It usually reads low, and it failed its check on changes. For about 35 chalcogenide glasses and films at room temperature, it gave a median of about 0.75 of the measured value, and 0.6 to 1.15 for eight in ten. Most bulk selenides read about 0.7, as did Ge₂Sb₂Te₅, the best-measured film, while one laboratory's films and two Te-rich glasses mostly read high. It followed the changes among bulk Ge–Ga–Se glasses, but among like tellurides it did worse than assuming none. Other temperatures are unchecked, and many such glasses soften or crystallise below 600 K.", "at_300_k_w_per_m_k": 0.161, "along_x_y_and_z_at_300_k_w_per_m_k": [0.154, 0.174, 0.157], "by_temperature_w_per_m_k": {"100 K": 0.15, "150 K": 0.157, "200 K": 0.159, "250 K": 0.161, "300 K": 0.161, "400 K": 0.162, "500 K": 0.162, "600 K": 0.163}}, "run_times": ["r²SCAN+rVV10 relaxation, perturbation theory and Allen–Feldman sums in our DFT code (100 atoms): 2,968 s on 16 vCPUs (AMD EPYC)."]}